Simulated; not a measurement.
{"formula": "BiTeSe", "space_group": "C2/m", "property": "lattice thermal conductivity", "of": {"temperature_K": 300}, "method": {"name": "the phonons' Boltzmann equation by relaxation times, with three-phonon and isotope scattering, and wave-like tunnelling between branches, on forces from r²SCAN+rVV10", "program": "The DFT code and phono3py 4.13, with our own scripts for the force constants", "known_error": "In our tests near 300 K, some in PBEsol, crystals that were too anharmonic for this method or had imaginary modes came out at 0.3 to 4 times the measured value."}, "notes": ["Te and Se are ordered here on sites with like surroundings, over which a real sample may mix them at random. The conductivity is the ordered model's. Scattering by disorder is left out, so the disordered alloy's may be several times lower, above all where it mixes unlike masses.", "Wavevectors q are in the reciprocal axes of the conventional cell.", "The vibrations are calculated without spin–orbit coupling, which can shift them with such heavy atoms.", "The remaining notes are on the crystal's structure and ground state.", "The ground state's two gaps alone don't show whether spin–orbit coupling has inverted the bands.", "Without spin–orbit coupling, the gap in r²SCAN+rVV10 of a compound of Pb, Bi or Po can be far wider than the real one, as it is in PbTe and Bi₂Te₃.", "With spin–orbit coupling a gap in r²SCAN+rVV10 is usually too narrow, unless the bands are inverted, so it needn't be nearer the real one than the gap without."], "caution": "Some of these results are doubtful; see the notes after them.", "values": {"conductivity_W_per_m_K": null}, "structure": {"cell": {"a": 15.95, "b": 4.333, "c": 5.95, "beta": 106.44}, "sites": [["Bi", "4i", 0.1621, 0, 0.2492], ["Te", "4i", 0.4809, 0, 0.7525], ["Se", "4i", 0.2086, 0, 0.7227]], "relaxed_in": "r²SCAN+rVV10", "starting_structure": "a calculated one from the Alexandria database"}, "ground_state": {"method": "r²SCAN+rVV10", "program": "dft", "energy_above_hull_meV_per_atom": 52, "magnetic_order": "none"}, "notes_on_the_results": {"notes": ["The conductivity isn't settled, since the fitted force constants give imaginary phonons, among them one of 7i cm⁻¹ at q = (1/3, 0, 1/9) (in the Brillouin zone of C2/m), moving the atoms mostly along b, with 53% of its kinetic energy on Bi, 30% on Te and 17% on Se, which may be the fit's error or a real instability.", "With the imaginary modes simply left out, phono3py gives 1.0 W/(m K) at 300 K, as a mean over directions, with principal values from 0.45 to 1.6. That is by relaxation times and tunnelling, and without four-phonon scattering. It may be far off, and counts as no value. In our test in DFT, five real crystals with modes of up to 110i cm⁻¹ came out at 0.3 to 1.9 times their measured conductivities.", "Its harmonic spectrum, by frozen waves, leaves it unsettled whether any mode is imaginary. The lowest came out at 3i cm⁻¹ at q = (0, 0, 1/5)."]}, "run_times": {"this_property": ["Drawing of randomly displaced supercells: 1 s on 4 vCPUs (Intel Xeon).", "r²SCAN+rVV10 single point, 248 runs: from 13 s (18 atoms, 36 k-points) to 50 s (30 atoms, 48 k-points) on 16 vCPUs (AMD EPYC), summing to 1.7 h.", "r²SCAN DFPT permittivity and Born charges with their ground state (6 atoms, 200 k-points, 1,170-point k-mesh for the density and further k-points of its own for the field's response): 8.2 min on 16 vCPUs (AMD EPYC).", "phono3py, harmonic phonons, after a fit of force constants to given forces (6 atoms, 2,210 q-points): 38 s on 16 vCPUs (Intel Xeon).", "phono3py, phonon Boltzmann transport by relaxation times with three-phonon scattering, after a fit of force constants to given forces (6 atoms, 2,210 q-points): 4.0 min on 16 vCPUs (Intel Xeon).", "Together these used 30 vCPU-hours."]}}